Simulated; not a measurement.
{"defect": "interstitial Ga", "place": "6.7 Å into the amorphous InGa₃Zn₂O₈ from interface 1, amorphous InGa₃Zn₂O₈ under amorphous Al₂O₃", "stack": "amorphous Al₂O₃ on amorphous InGa₃Zn₂O₈", "series": ["interstitial Ga in a stack of amorphous Al₂O₃ on amorphous InGa₃Zn₂O₈, by its depth at interface 1, amorphous InGa₃Zn₂O₈ under amorphous Al₂O₃"], "model": "The clean cell has 270 atoms and is 11.0 × 11.0 Å in the plane. It repeats 14 Å of amorphous InGa₃Zn₂O₈ and 11 Å of amorphous Al₂O₃, with no vacuum. The periodic stack has 14 Å of amorphous InGa₃Zn₂O₈ and 11 Å of amorphous Al₂O₃, with two abrupt interfaces and no hydrogen. Both glasses were melted and quenched together, with walls to keep their cations from mixing, on the learned potential NEP89, and then annealed on the learned potential PET-MAD, while a restraint kept the layers from polarising along the normal. This one was chosen from 8 that r²SCAN relaxed, by their energies, gaps, built-in fields and odd coordinations. It was quenched as InGaZnO₄, and Ga then replaced half of the In, evenly in depth and on the sites with fewer neighbours. r²SCAN aged it by keeping whichever of 1022 local disturbances lowered it, and relaxed its atoms and its period at a fixed area. The glass rearranged on that replacement, with atoms moving by up to 2.2 Å, so a site may have other neighbours than in the InGaZnO₄ stack. It is one model of many possible local structures.", "method": "Plane-wave PAW DFT in our DFT code, with waves that fade out about a cutoff of 510 eV and end at 561, the one k-point (¼, ¼, ¼) and 0.01 eV of Gaussian smearing. The meta-GGA r²SCAN and the screened hybrid HSE06 each relaxed all the atoms, at a fixed lattice. The learned potential PET-MAD, which knows no charge, relaxed 76 starts near this site and proposed 22 forms. Rough neutral single points, and then the relaxed states' orbitals, suggested which charges could be stable with the Fermi level between about 0.0 and 3.1 eV on HSE06's scale below. No charge past ±4 was tried, nor past ±2 in a cell that differs from the clean one only by an O atom or an added H. r²SCAN relaxed the likeliest forms, and some that were built by rule, with the charge +3, +2, +1 or 0. In each charge that it held, it also relaxed any new form among the lowest two that another learned potential found from those forms and 32 or more distortions. That search had two rounds, whose starts and forms are counted together, repeats included. The second had more and other distortions, and handed up to twice as many forms to r²SCAN. HSE06 relaxed the lowest of them and further starts, with the charge +3 or +2. Each charge's lowest state was then solved again, in every functional, with a free spin and a search for lower electronic states. A charge counts only if it stays at the defect. Its periodic images are removed by this study's own solution of Komsa and Pasquarello's model, with a Gaussian charge and a fitted dipole between layers of calculated permittivity, lined up at the far atoms. As a check, HSE06 relaxed each state again in a cell of twice the area, without that search. A layer's band edges are calculated apart, in the same functional on a k-mesh, and lined up by the potential at its inner atoms. They are the bulk material's, and lack a thin layer's confinement, though a monolayer's are those of the lone sheet. A crystal's have r²SCAN's shift from spin–orbit coupling, which nothing else has, and a glass's lie in the tails of its bands. No energy has vibrations or temperature.", "known_errors": "Against 10 measured levels of dangling bonds at Si and SiC under SiO₂, HSE06 was 0.58 eV off on average (28% of the gap). That failed our check, as it did no better between like cases than predicting no change. On Si its +1/0 levels were on average 0.31 eV too low (28%), and its 0/−1 levels 0.13 eV too high (12%). On SiC those of a C adatom over a second-layer C, which may not be the measured centre, were 2.01 eV too high (62%). Against 46 measured levels of main-group defects in bulk crystals, placed in the middle of such stacks' channels, HSE06 gave a value for 43, and was 0.13 eV off on average (7% of the gap). That missed our marks, but beat predicting no change between like cases. Against 24 measured levels of transition metals placed likewise, HSE06 was 0.18 eV off on average (13% of the gap). That passed our check. Against 9 measured levels in insulators, which are less surely assigned, HSE06 gave a value for 7, and was 0.54 eV off on average (8% of the insulator's calculated gap), mostly too low. That missed our marks, but beat predicting no change between like cases. Against 36 measured valence offsets at insulators, HSE06 was 0.73 eV off on average (36% of their size), mostly too low. That missed our marks, but beat predicting no change between like cases. HSE06's isotropic hyperfine couplings were a median of 22% from 9 measured ones. That missed our marks, but beat predicting no change between like cases. A 4×4 k-mesh moved r²SCAN's formation energies of seven defects by up to 0.03 eV (about 1%) in a stack on Si that is 12 Å wide, and a Si vacancy's by 0.18 eV (about 5%) in one of 11 Å. The search for forms had one round unless the method says two, and it can miss a lower one, above all in a glass. After one round, a harder search put some charge over 0.1 eV lower in r²SCAN in 18 of 70 random defects, by 0.55 eV on average (19% of those formation energies) and up to 1.3. After two, a third round did so in 8 of 50 others, by 0.47 eV on average (23% of those formation energies) and up to 1.0. A state with fewer than two unpaired electrons had our DFT code's light search for lower electronic states, and its standard one lowered none of 180 such states. In 139 defects, VASP's r²SCAN levels on the same structures differed by 0.02 eV on average (0.8% of the first layer's HSE06 gap).", "notes": ["In HSE06 these atoms have left their sites in the clean stack, by up to 2.4 Å: in charge +3, Ga30. The energies and levels of such a charge include that rearrangement.", "In HSE06's charge +3 the added atom has displaced one of the stack's own, which leaves Ga30 as the interstitial. ", "A cell of twice the area moves HSE06's energy of charge +3 by +0.43 eV, so the values aren't converged to better than that.", "None of the other charges that were tried gave HSE06 a deep level in that range. This cell can't show a shallow level.", "In HSE06 the valence band of amorphous Al₂O₃ reaches into the gap of amorphous InGa₃Zn₂O₈, to 0.24 eV, so a level or a Fermi level under that lies in that band."], "conventions": "Edges, levels and orbitals count from each functional's own valence edge of amorphous InGa₃Zn₂O₈, where that layer comes nearest to the defect. A formation energy has the Fermi level there, and exchanges atoms with α-Ga. A solid element has its r²SCAN structure, a dense k-mesh, and no spin unless it's Cr, Mn, Fe, Co or Ni. A hybrid's energy for a metal is a doubtful zero, as the program often warned there of an unstable state, and its search lowered Co and Ni by 0.1 to 0.3 eV an atom. Atoms keep their numbers in the clean stack. The near atoms' places count from the defect's centre, with z across the layers. Each is at its periodic image nearest that, so a bond may cross the cell's edge. An IAO charge is an atom's charge in our DFT code's intrinsic atomic orbitals.", "band_edges_eV": {"HSE06": {"amorphous InGa₃Zn₂O₈": {"valence": 0.0, "conduction": 2.86}, "amorphous Al₂O₃": {"valence": 0.24, "conduction": 5.68}}, "HISS": {"amorphous InGa₃Zn₂O₈": {"valence": 0.0, "conduction": 3.81}, "amorphous Al₂O₃": {"valence": 0.18, "conduction": 6.69}}, "TASK": {"amorphous InGa₃Zn₂O₈": {"valence": 0.0, "conduction": 2.71}, "amorphous Al₂O₃": {"valence": 0.13, "conduction": 6.25}}, "r²SCAN": {"amorphous InGa₃Zn₂O₈": {"valence": 0.0, "conduction": 1.71}, "amorphous Al₂O₃": {"valence": 0.17, "conduction": 4.54}}}, "lowest held charges as the Fermi level rises through the gap of amorphous InGa₃Zn₂O₈": {"HSE06": ["+3"], "HISS": ["+3"], "TASK": ["+3"], "r²SCAN": ["+3"]}, "charge_states": [{"charge": "+3", "formation_energy_eV": {"HSE06": -8.4, "HISS": -10.17, "r²SCAN": -5.77}, "in_HSE06": {"net_spin_moment_mu_B": 0, "atoms": [{"atom": "Ga271", "bonds_angstrom": {"O130": 1.874, "O78": 1.878, "O206": 1.9, "O218": 1.916, "O253": 2.236}, "iao_charge": 1.04}, {"atom": "Ga30", "bonds_angstrom": {"O206": 1.9, "O242": 1.905, "O237": 1.944, "O127": 1.951, "O140": 2.019}, "iao_charge": 1.01, "iao_charge_in_the_clean_stack": 1.06}, {"atom": "O78", "bonds_angstrom": {"Ga271": 1.878, "Ga18": 1.88, "In40": 2.158}, "bond_angles_degrees": [95.7, 100.5, 101.9], "iao_charge": -0.81, "iao_charge_in_the_clean_stack": -0.8}, {"atom": "O218", "bonds_angstrom": {"Ga39": 1.892, "Ga271": 1.916, "Zn60": 2.072, "Zn53": 2.217}, "bond_angles_degrees": [80.1, 99.0, 102.1, 116.7, 120.1, 129.0], "iao_charge": -0.95, "iao_charge_in_the_clean_stack": -0.97}, {"atom": "In31", "bonds_angstrom": {"O130": 2.077, "O70": 2.079, "O106": 2.126, "O112": 2.129, "O117": 2.191}, "iao_charge": 1.26, "iao_charge_in_the_clean_stack": 1.26}, {"atom": "O206", "bonds_angstrom": {"Ga30": 1.9, "Ga271": 1.9, "In36": 2.245}, "bond_angles_degrees": [96.4, 116.7, 129.3], "iao_charge": -0.84, "iao_charge_in_the_clean_stack": -0.89}, {"atom": "Zn44", "bonds_angstrom": {"O74": 1.936, "O193": 2.061, "O264": 2.153, "O83": 2.22}, "bond_angles_degrees": [77.5, 82.0, 100.9, 116.7, 129.4, 145.9], "iao_charge": 1.54, "iao_charge_in_the_clean_stack": 1.52}, {"atom": "O253", "bonds_angstrom": {"Ga18": 1.892, "Ga8": 1.914, "Zn53": 2.005, "Ga271": 2.236}, "bond_angles_degrees": [88.4, 96.1, 98.4, 98.6, 124.3, 137.7], "iao_charge": -0.86, "iao_charge_in_the_clean_stack": -0.94}], "new_bonds_angstrom": {"Ga3–O103": 2.19, "Ga30–O127": 1.95, "Ga30–O237": 1.94, "Ga30–O242": 1.91, "Zn44–O264": 2.15, "Zn46–O136": 2.24, "Zn56–O241": 2.21, "Zn57–O232": 1.9, "O78–Ga271": 1.88, "O130–Ga271": 1.87, "O206–Ga271": 1.9, "O218–Ga271": 1.92, "O253–Ga271": 2.24}, "broken_bonds_angstrom": {"Ga30–O78": 3.45, "Ga30–O218": 3.98, "In31–O206": 3.15, "Zn44–O253": 3.57, "Zn46–O77": 2.57, "Zn57–O127": 2.8, "Zn57–O242": 3.1, "O130–Al149": 2.4}, "largest_move_of_a_host_atom_angstrom": {"within 5 Å": 2.41, "beyond": 0.93}, "included_correction_for_periodic_images_eV": 0.26, "near_atoms_angstrom": {"Ga271": [0.0, 0.0, 0.0], "O130": [-0.59, 0.8, 1.59], "O78": [1.27, 1.35, -0.32], "O206": [-1.44, 0.57, -1.11], "O218": [-0.13, -1.88, -0.33], "O253": [1.69, -0.8, 1.23], "Ga18": [2.72, 0.69, 0.68], "In40": [0.4, 2.78, 1.05], "In31": [-2.42, -0.16, 1.8], "Zn60": [0.91, -1.98, -2.11], "O140": [0.54, -0.26, -2.99], "Ga8": [0.69, -1.33, 2.77], "Zn53": [1.82, -2.62, 0.41], "Ga30": [-1.0, 1.03, -2.9], "Ga39": [-1.82, -2.74, -0.29], "O117": [-1.15, -1.64, 2.79], "O70": [-3.14, -1.53, 0.42], "In36": [-3.36, -0.48, -1.58], "O112": [-3.31, 1.76, 2.06], "O237": [-1.96, 2.71, -2.74], "O242": [-2.55, 0.19, -3.62], "O127": [0.16, 1.98, -4.14], "O83": [1.62, -2.74, 3.41], "O74": [2.77, -3.93, 1.4], "O106": [-3.5, -0.65, 3.56], "O193": [4.8, -1.69, 1.98], "Zn44": [3.73, -3.19, 2.9], "O264": [-5.32, -3.7, 3.66]}}, "change of HSE06's formation energy in a cell of twice the area, eV": 0.43, "higher_forms_without_the_electronic_search": {"r²SCAN": [{"eV_higher": 0.13, "net_spin_moment_mu_B": 0, "new_bonds_angstrom": {"Ga3–O103": 2.17, "Ga18–O193": 1.92, "Ga30–O237": 1.86, "Zn44–O259": 1.96, "Zn44–O264": 2.12, "Zn56–O241": 2.04, "Zn57–O232": 2.03, "O78–Ga271": 1.89, "O97–Al187": 1.96, "O130–Ga271": 1.91, "Al147–O233": 1.83, "Al150–O236": 2.05, "Al168–O250": 2.19, "O206–Ga271": 2.09, "O218–Ga271": 1.94, "O253–Ga271": 1.96}, "broken_bonds_angstrom": {"Ga18–O78": 3.49, "Ga30–O218": 3.63, "Zn44–O193": 2.94, "Zn44–O253": 3.76, "Zn56–O206": 2.81, "Zn57–O242": 2.46, "Al147–O259": 2.75, "Al187–O249": 2.52}}]}}], "charges_tried_and_not_held": {"HSE06": {"+2": "an electron lay in the stack's own empty states, wholly or in part"}, "r²SCAN": {"+2": "an electron lay in the stack's own empty states, wholly or in part", "0": "an electron lay in the stack's own empty states, wholly or in part"}}, "agreement_of_the_functionals": {"formation_energies_of_one_sign": "1 of 1"}, "run_times": ["r²SCAN relaxation in our DFT code, 12 runs (270 to 271 atoms): 85 to 905 s each on 16 vCPUs (AMD EPYC, Intel Xeon).", "search of the defect's forms with the learned potential PET-MAD, 2 runs (271 atoms): 432 to 601 s each on 16 vCPUs (AMD EPYC).", "r²SCAN single point with a search for lower states in our DFT code, 2 runs (270 to 271 atoms): 137 to 165 s each on 16 vCPUs (AMD EPYC).", "r²SCAN rough single points on the proposed forms in our DFT code, 6 runs (271 atoms): 88 to 217 s each on 16 vCPUs (AMD EPYC, AMD EPYC 9755, Intel Xeon).", "relaxations with a learned potential, and not DFT, 2 runs (271 atoms): 7 to 16 s each on one shared H100.", "HSE06 relaxation in our DFT code, 2 runs (270 to 540 atoms): 25 to 29 s each on one H200.", "HSE06 single point with a search for lower states in our DFT code (270 atoms): 588 s on 32 vCPUs (AMD EPYC).", "HSE06 relaxation in our DFT code (271 atoms): 1,206 s on 16 vCPUs (Intel Xeon).", "HSE06 relaxation in our DFT code (271 atoms): 1,113 s on 32 vCPUs (Intel Xeon).", "HSE06 single point with a search for lower states in our DFT code (271 atoms): 38 s on one H100.", "HISS single point with a search for lower states in our DFT code (271 atoms): 57 s on one H100.", "HISS single point with a search for lower states in our DFT code (270 atoms): 559 s on 32 vCPUs (AMD EPYC).", "TASK single point with a search for lower states in our DFT code (271 atoms): 13 s on one H100.", "TASK single point with a search for lower states in our DFT code (270 atoms): 145 s on 16 vCPUs (AMD EPYC).", "r²SCAN relaxation in our DFT code (270 atoms): 15 s on one H100.", "HSE06 relaxation in our DFT code (541 atoms): 49 s on one H100."]}